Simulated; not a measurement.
{"step": "CCHCO* → CHC* + CO*", "face": "Ru(0001)", "about": "Part of a network of reactions for the thermal atomic layer deposition of Ru on itself. The slab was cut from the crystal at rev-vdW-DF2's lattice (a = 2.711, c = 4.276 Å), and is 6.4 Å thick, with its lowest 50% of atoms held. In rev-vdW-DF2's tests of this slab with Cl, CO and an adatom, a finer k-mesh than the energies' moved an energy of adsorption by up to 0.01 eV (0.5%), a wider cell (where the site was the same) by 0.01 eV (0.6%), and more held layers by 0.07 eV (3.3%), where the percentages are of those energies' mean size.", "method": "Plane-wave PAW DFT in our DFT code. rev-vdW-DF2 made the structures and vibrations, from starts that learned potentials proposed, and r²SCAN+rVV10, optB88-vdW and RPBE are single points on those structures. optB88-vdW is close kin to rev-vdW-DF2, so their agreement shows little, and RPBE has no dispersion, so it binds large fragments too weakly. A star marks what is adsorbed. Each fragment is alone in its cell on a clean face, where a film that grows is crowded and rough. Energies are electronic, with no zero-point energy unless they say so. The slab is Ru64, with its lowest 32 atoms held, in a cell of 1.02 nm² by 22.5 Å, with a dipole correction. Its k-mesh is 2×2 shifted for structures and 3×3 shifted for energies, which are extrapolated from a Gaussian smearing of 0.2 eV. Each energy had a search for lower electronic states. rev-vdW-DF2's also tested for a magnet, and the other methods have spin only where it found one. Wavenumbers are with the slab held still, so by the reduced mass the stretch of a bond to one of its atoms is too low, by up to about half where that atom is much the lighter. Reactants and products are each at their lowest found, and apart, from runs that aren't among those timed here. Atoms count as bonded within 1.22 times the sum of their covalent radii plus 0.1 Å, and hollows of different stacking aren't told apart.", "search": "The learned potential PET-MAD began 18 scans and 40 guesses with the bonds half made, and refined the lowest, which it also tried at 24 other places. Another learned potential climbed from 32 copies of the lowest tops. DFT tried 4 of the lowest paths, and a lower one may exist. Moves between sites and conformers are taken to be faster than the step. One calculator jumped between all these structures, which is the likely cause of any warning on its trajectory's energy.", "known_errors": ["Against 15 barriers of small molecules on Ru, Rh, Ir and NiAl, derived from measurements (three are those of functionals that match molecular beams, one of them RPBE), the mean absolute error was 0.41 eV (46% of the mean size) in rev-vdW-DF2, 0.50 (55%) in r²SCAN+rVV10, 0.35 (39%) in optB88-vdW and 0.16 (18%) in RPBE. On average rev-vdW-DF2 put the 7 from the gas 0.56 eV (77%) too low, the 5 splittings on the surface 0.29 eV (31%) too low and the 3 recombinations 0.28 eV (22%) too high. In rev-vdW-DF2, 29 differences between them of over 0.2 eV (0.87 on average) were 58% off, and 86% had the right sign. So rev-vdW-DF2 missed our pass mark (0.2 eV and 25%, with differences under 50% off and 85% right in sign). RPBE met it. Trends between faces are barely tested. No measured case had a halogen, a precursor or a large ligand, or was on Mo or a silicide.", "A random 162 steps were searched again on PET-MAD alone, about three times as hard and from another seed. In rev-vdW-DF2 its top was over 0.1 eV lower (about 14% of a typical barrier) in 24, and that much higher in 11. Only 10 of the lower ones were converged saddles that lead to the products, and those were at most 0.5 eV lower.", "As a test of the program alone, VASP made r²SCAN+rVV10 single points on the same structures for 1099 steps of smaller fragments without spin. Its barriers differed from our DFT code's by a mean 0.004 eV (0.6% of their mean size), and by at most 0.03."], "outcome": "The top is a saddle that was converged on DFT's forces, with a negative curvature along its mode. DFT relaxations from its two sides gave the structures before and after it. Those could stop at 0.05 eV/Å, so either may be a shelf and no true minimum.", "top_above_the_reactants_eV": {"rev-vdW-DF2": 0.91, "r²SCAN+rVV10": 0.91, "optB88-vdW": 0.91, "RPBE": 0.89, "range": "0.02 eV, 2% of their mean size (0.00 eV without RPBE)"}, "reaction_energy_eV": {"rev-vdW-DF2": -0.53, "r²SCAN+rVV10": -0.59, "optB88-vdW": -0.56, "RPBE": -0.8, "range": "0.27 eV, 44% of their mean size (0.06 eV without RPBE)", "signs": "agree"}, "rates": {"about": "By transition-state theory, at kT/h over the highest in free energy of the top and the two sides, with no tunnelling, diffusion or count of equivalent paths. Where two fragments meet, a constant is per site, and is to be multiplied by both coverages. The adsorbate's atoms vibrate harmonically on a rigid slab, with imaginary modes and those under 50 cm⁻¹ raised to that, which understates the entropy of what is loosely bound.", "°C": [200, 300, 400], "forward": {"rev-vdW-DF2_zero_point_change_to_the_top_eV": -0.1, "rev-vdW-DF2_prefactor_over_the_top_at_300_°C_per_s": "3.5e+13", "log10_rate_constant_per_s": {"rev-vdW-DF2": [4.8, 6.4, 7.6], "r²SCAN+rVV10": [4.8, 6.4, 7.6], "optB88-vdW": [4.8, 6.4, 7.6], "RPBE": [5.0, 6.6, 7.7], "range": [0.2, 0.2, 0.1], "range_without_RPBE": [0.0, 0.0, 0.0]}}, "backward": {"rev-vdW-DF2_zero_point_change_to_the_top_eV": -0.04, "rev-vdW-DF2_prefactor_over_the_top_at_300_°C_per_s": "1.1e+12", "log10_rate_constant_per_s": {"rev-vdW-DF2": [-2.9, -0.2, 1.6], "r²SCAN+rVV10": [-3.6, -0.8, 1.1], "optB88-vdW": [-3.1, -0.5, 1.4], "RPBE": [-5.5, -2.4, -0.3], "range": [2.6, 2.2, 1.9], "range_without_RPBE": [0.7, 0.6, 0.5]}}}, "in_rev-vdW-DF2": {"apart": {"CCHCO*": "C to 3 Ru (×2); C to 1 Ru; O to 1 Ru", "CHC*": "C to 3 Ru (×2)", "CO*": "C to 1 Ru"}, "along_the_path": {"before": {"eV_against_the_top_on_the_structures_mesh": -0.91, "parting_C2–C4_Å": 1.46, "bonded": "C to 3 Ru (×2); C to 1 Ru; O to 1 Ru"}, "top": {"eV_against_the_top_on_the_structures_mesh": 0.0, "parting_C2–C4_Å": 2.02, "bonded": "C to 3 Ru (×2); C to 1 Ru; O to 1 Ru"}, "after": {"eV_against_the_top_on_the_structures_mesh": -1.2, "parting_C2–C4_Å": 3.17, "bonded": "C to 3 Ru (×3)"}}, "at_the_top": {"bonds_to_the_slab_Å": {"C1–Ru(s)": [2.01, 2.03, 2.16], "C2–Ru(s)": [2.07], "C4–Ru(s)": [2.01, 2.23, 2.29], "O5–Ru(s)": [2.29]}, "own_bonds_Å": {"C1–C2": 1.36, "C2–H3": 1.09, "C4–O5": 1.24}, "bader_charge_e": -1.05, "bader_charges_e": {"C1": -0.44, "C2": -0.21, "H3": 0.14, "C4": 0.53, "O5": -1.07}, "work_function_eV": {"clean": 5.3, "with_it": 5.18}, "d_band_centre_of_the_bonded_atoms_when_clean_eV": -1.46, "largest_move_of_a_slab_atom_Å": 0.11, "wavenumbers_cm-1": "455i 150 191 236 277 321 396 422 470 499 638 924 1296 1457 3123", "structure_Å": "C1 0.00 0.00 1.31; C2 0.06 1.16 2.02; H3 -0.19 1.51 3.02; C4 1.53 2.44 1.52; O5 1.46 3.45 2.23; Ru(s) -1.45 -0.69 0.07; Ru(s) 1.39 -0.71 0.05; Ru(s) -0.07 1.75 0.04; Ru(s) 1.31 4.10 0.04; Ru(s) 2.72 1.69 0.08"}}, "run_times": ["a search for a fragment's poses with the learned potential PET-MAD (69 atoms): 310 s on 16 vCPUs (AMD EPYC).", "a search for a step's saddles with the learned potential PET-MAD (69 atoms): 879 s on 16 vCPUs (AMD EPYC).", "rev-vdW-DF2 search for a saddle and its ends in our DFT code, with the learned potential PET-MAD choosing the steps, 2 runs (69 atoms): 382 to 539 s each on 16 vCPUs (AMD EPYC).", "rev-vdW-DF2 relaxation of a slab in our DFT code (64 atoms): 29 s on 16 vCPUs (AMD EPYC).", "rev-vdW-DF2 single point on a slab in our DFT code, with a search for lower electronic states, 3 runs (64 to 69 atoms): 16 to 310 s each on 16 vCPUs (AMD EPYC).", "r²SCAN+rVV10 single point on a slab in our DFT code, with a search for lower electronic states, 2 runs (64 to 69 atoms): 130 s each on 16 vCPUs (AMD EPYC).", "optB88-vdW single point on a slab in our DFT code, with a search for lower electronic states, 2 runs (64 to 69 atoms): 32 to 47 s each on 16 vCPUs (AMD EPYC).", "RPBE single point on a slab in our DFT code, with a search for lower electronic states, 2 runs (64 to 69 atoms): 24 to 31 s each on 16 vCPUs (AMD EPYC).", "searches for saddles and their ends with a learned potential, and not DFT (69 atoms): 15 s on one shared H100.", "rev-vdW-DF2 force constants of an adsorbate by finite differences in our DFT code (69 atoms): 439 s on 16 vCPUs (AMD EPYC)."]}